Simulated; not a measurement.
{"formula": "BaSO4", "space_group": "Pnma", "property": "surface energy and band edges", "of": {"face": "(2 1 0)", "termination": "O, with O at 0.39 Å and BaSO2 at 1.03 Å beneath it as cut"}, "method": {"name": "r²SCAN on a slab, with HSE06 for the band edges that are marked so", "program": "dft", "known_error": "In our tests on ten faces, ionisation energies were on average 0.4 eV off in HSE06 and 0.8 in r²SCAN, and up to 1.1 and 1.7 too low (MgO), and seven faces' affinities 0.3 and 0.4 eV off on average, and up to 0.9 and 1.2; the surface energy is untested."}, "notes": ["The band edges are the crystal's own, and leave out the face's states in the gap.", "The cut breaks 19.8 Ba–O (2.78 to 3.33 Å) bonds per nm², for the two new faces together.", "The slab is bare and stoichiometric. A learned potential (PET-OMat) chose its cut and starting positions, from which r²SCAN relaxed it, with its middle held. A reconstruction may have been missed.", "The remaining notes are on the crystal's structure and ground state.", "The gap in r²SCAN is typically 20 to 30% too narrow, by our tests."], "caution": "Some of these results are doubtful; see the notes after them.", "values": {"surface_energy_J_per_m2": 0.41, "ionisation_energy_eV": 7.72, "electron_affinity_eV": 0.7, "ionisation_energy_hse06_eV": 8.58, "electron_affinity_hse06_eV": 0.46, "gap_at_face_eV": 6.21, "filled_surface_states_above_valence_top_eV": 0.56, "empty_surface_states_below_conduction_bottom_eV": 0.25, "tensile_surface_stress_averaged_over_directions_N_per_m": 1.0, "outer_atoms_move_out_from_slab_middle_A": {"O": 0.08}}, "structure": {"cell": {"a": 8.905, "b": 5.454, "c": 7.177}, "sites": [["Ba", "4c", 0.1845, 0.25, 0.1577], ["S", "4c", 0.0635, 0.25, 0.6906], ["O", "4c", 0.1851, 0.25, 0.5502], ["O", "4c", 0.4135, 0.25, 0.8942], ["O", "8d", 0.0807, 0.0291, 0.8115]], "relaxed_in": "r²SCAN", "starting_structure": "a calculated one from the Materials Project", "slab": {"atoms": 120, "thickness_A": 17.2, "surface_cell": {"a": 7.18, "b": 14.08, "gamma": 90.0}}}, "ground_state": {"method": "r²SCAN", "program": "dft", "energy_above_hull_meV_per_atom": 0, "magnetic_order": "none"}, "notes_on_the_results": {"notes": ["The lowest of the face's empty states lies only 0.95 eV under the vacuum level, and so may reach well outside the face.", "The gap is wider than any in our tests, so the band edges may be off by more than in those.", "The remaining notes are on the crystal's structure and ground state.", "The crystal's relaxation began in space group P2_12_12_1 with 24 atoms in the primitive cell, and ended within 0.03 Å of the higher symmetry of space group Pnma.", "Learned potentials relaxed some other structures of this formula and put them higher, and DFT didn't calculate them, so one may still be lower."]}, "run_times": {"this_property": ["The learned potential PET-OMat, first guess at the structure, which DFT may not use (24 atoms): 17 s on 4 vCPUs (AMD EPYC).", "The learned potential PET-OMat, screening and relaxations of candidate slabs, 3 runs (at most 128 atoms): from 2.5 min (1 face) to 13 min (12 faces) on 16 vCPUs (AMD EPYC), summing to 18 min.", "r²SCAN relaxation in a fixed cell, 8 runs (cell with vacuum): from 28 s (48 atoms, 6 k-points, 7 steps) to 4.0 min (120 atoms, 6 k-points, 9 steps) on 16 vCPUs, summing to 9.1 min.", "r²SCAN single point, 7 runs: from 17 s (24 atoms, 48 k-points) to 2.8 min (72 atoms, 6 k-points, cell with vacuum) on 4 vCPUs, summing to 6.6 min.", "r²SCAN single point, 8 runs (cell with vacuum): from 13 s (48 atoms, 12 k-points) to 65 s (72 atoms, 12 k-points) on 16 vCPUs, summing to 5.1 min.", "r²SCAN single point with band energies, 4 runs (cell with vacuum): from 1.9 min (72 atoms, 12 k-points, bands at 22 k-points) to 4.2 min (120 atoms, 6 k-points, bands at 14 k-points) on 16 vCPUs (Intel Xeon), summing to 10 min.", "r²SCAN single point with band energies, 2 runs (24 atoms, bands at 1 k-point): 8 s (16 k-points) and 10 s (24 k-points) on 4 vCPUs (Intel Xeon).", "HSE06 single point with band energies (24 atoms, 16 k-points, bands at 2 k-points): 46 s on 16 vCPUs (AMD EPYC).", "HSE06 single point, 4 runs (cell with vacuum): from 83 s (72 atoms, 2 k-points) to 2.9 min (48 atoms, 6 k-points) on 16 vCPUs (Intel Xeon), summing to 8.5 min.", "Together these used 14 vCPU-hours.", "These runs were for 4 cuts of its faces together."]}}